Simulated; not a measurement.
{"formula": "Hf3Rh4Ge2Si2", "space_group": "Immm", "property": "electric field gradients and quadrupole couplings", "method": {"name": "r²SCAN", "program": "dft", "known_error": "In our tests on 74 crystals, 83 quadrupole couplings of various elements lay typically 10% from the measured ones, and within 25% four times in five, though small ones can be far off."}, "notes": ["The gradients are for atoms at rest. Vzz is the tensor's principal value of largest size. A coupling is the size of eQVzz/h, for the isotope's tabulated quadrupole moment Q (Stone, IAEA, INDC(NDS)-0833, 2021). A site's number counts its element's sites in the structure's order.", "Spin–orbit coupling is left out, which can move the gradients at and beside Hf. In our tests it moved some heavy elements' by next to nothing, and Bi's in Bi₂Se₃ by over half."], "caution": "Some of these results are doubtful; see the notes after them.", "structure": {"cell": {"a": 3.816, "b": 6.871, "c": 13.207}, "sites": [["Hf", "2a", 0, 0, 0], ["Hf", "4j", 0.5, 0, 0.3742], ["Rh", "8l", 0, 0.2975, 0.3238], ["Ge", "4h", 0, 0.196, 0.5], ["Si", "4i", 0, 0, 0.2167]], "relaxed_in": "r²SCAN", "starting_structure": "a guess, made by putting other elements into another crystal's structure, and relaxing or resizing it with learned potentials"}, "values": {"sites": {"Hf1": {"Vzz_1e21_V_per_m2": -9.32, "asymmetry": 0.76, "isotope": "177Hf", "quadrupole_coupling_size_MHz": 760, "highest_NQR_line_MHz": 153}, "Hf2": {"Vzz_1e21_V_per_m2": -5.83, "asymmetry": 0.35, "isotope": "177Hf", "quadrupole_coupling_size_MHz": 475, "highest_NQR_line_MHz": 101}, "Rh": {"Vzz_1e21_V_per_m2": -4.35, "asymmetry": 0.83}, "Ge": {"Vzz_1e21_V_per_m2": 9.09, "asymmetry": 0.57, "Vzz_axis": "along b (towards a neighbouring Ge)", "isotope": "73Ge", "quadrupole_coupling_size_MHz": 43.1, "highest_NQR_line_MHz": 6.99}, "Si": {"Vzz_1e21_V_per_m2": 1.65, "asymmetry": 0.78}}}, "ground_state": {"method": "r²SCAN", "program": "dft", "energy_above_hull_meV_per_atom": 4, "magnetic_order": "none"}, "notes_on_the_results": {"notes": ["By Löwdin's projections, Ge's p orbital along the axis of Vzz holds 0.93 electrons, and the two across it 1.09 each on average. These counts move charge from anions to cations, so they compare only between sites with like neighbours, and to about 0.03 electron. In our tests an imbalance of under 0.2 electron followed the gradient poorly.", "At Hf1, Hf2, Rh and Si, a coarser mesh of k-points may change the gradient by up to a quarter, or by 0.04 × 10²¹ V/m² where it is small.", "Where the asymmetry is near 1, Vzz's sign and axis say little."]}, "run_times": {"this_property": ["r²SCAN single point with electric field gradients (11 atoms, 1,080 k-points): 19 s on 16 vCPUs (AMD EPYC).", "r²SCAN single point with electric field gradients (11 atoms, 540 k-points): 46 s on 4 vCPUs (AMD EPYC).", "r²SCAN single point (11 atoms, 540 k-points): 53 s on 4 vCPUs (AMD EPYC).", "Together these used 12 vCPU-minutes."]}}